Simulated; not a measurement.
{"formula": "Pd8In2Sn", "space_group": "Immm", "property": "relaxed structure and formation energy", "method": {"name": "r²SCAN", "program": "dft", "known_error": "On alloys and other crystals with few anions or none in our tests, it missed measured formation enthalpies by 0.05 eV per atom and volumes by 1.5% on average. Its competing phases and elements may have used any of our builds. Put on one zero, their energies agreed within 0.13 meV per atom in nine of ten, but about one magnetic run in fifty ended in another state."}, "notes": ["A learned potential took the relaxation's first steps, and DFT finished it. No distortion of lower symmetry was looked for, except any that an order of spins or orbitals brings, so the crystal may be unstable against one.", "The values with spin–orbit coupling rest on a further run, with no atom moved. All the others leave it out.", "The hull is built from a list of measured and predicted phases of these elements, in the same method. Most of those were relaxed by a learned potential and then loosely by DFT, which in a few left the potential's cell as it was.", "In our tests the cohesive energies of 22 transition metals missed by 0.4 eV per atom on average, and a compound carries its elements' errors in proportion.", "The states at the Fermi level are averaged over about 0.1 eV.", "A label such as Pd1 counts that element's sites, in the structure's order.", "The formation energy is relative to fcc Pd (ferromagnetic in r²SCAN, unlike the real metal; the moments lower that metal by about 10 meV per Pd atom), tetragonal In and grey Sn.", "Our list of phases has no other structure of this formula, so none was compared.", "r²SCAN puts grey tin, the reference for Sn, about 0.1 eV per atom too far below white tin, the metal (against the real difference in Mehl et al., arXiv:2010.07168). So a metal's formation energy can be about 0.1 eV too high for each Sn atom, as our fit to measured intermetallics also finds, with a wide scatter. That changes its energy above the hull only where elemental Sn is a competing phase."], "values": {"formation_energy_eV_per_atom": -0.461, "energy_above_hull_meV_per_atom": 58, "cohesive_energy_eV_per_atom": 4.18, "band_gap_eV": 0.0, "states_at_fermi_level_per_eV_per_atom": 0.32, "unenhanced_sommerfeld_coefficient_mJ_per_K2_per_mol_of_atoms": 0.75, "density_g_per_cm3": 10.7, "volume_Å3_per_atom": 16.93, "magnetic_order": "none", "formation_energy_with_spin_orbit_eV_per_atom": -0.457, "band_gap_with_spin_orbit_eV": 0.0, "states_at_fermi_level_with_spin_orbit_per_eV_per_atom": 0.32, "dimensions_of_bonding": 3, "is_polar": false, "nearest_neighbours_Å": {"Pd–In": 2.71, "Pd–Sn": 2.75, "Pd–Pd": 2.77}, "neighbours": {"Pd1": "2 In at 2.71 Å, 6 Pd (2 at 2.79 and 4 at 2.87 Å) and 2 Sn at 2.81 Å", "Pd2": "8 Pd (2 at 2.77 and 6 at 2.79 Å), 2 Sn at 2.89 Å and 2 In at 2.90 Å [cuboctahedron]", "Pd3": "3 In (2 at 2.75 and 1 at 2.81 Å), 1 Sn at 2.75 Å and 7 Pd at 2.77 to 2.94 Å", "In": "10 Pd at 2.71 to 2.90 Å", "Sn": "12 Pd (4 at 2.75, 4 at 2.81 and 4 at 2.89 Å) [cuboctahedron]"}, "lowest_mixture_of_other_formulas": [{"formula": "Pd3In", "space_group": "I4/mmm", "share_of_atoms": 0.364, "formation_energy_eV_per_atom": -0.503, "structure_is_from": "the Materials Project"}, {"formula": "Pd3Sn", "space_group": "Pm-3m", "share_of_atoms": 0.364, "formation_energy_eV_per_atom": -0.5, "structure_is_from": "the Materials Project"}, {"formula": "Pd2In", "space_group": "Pnma", "share_of_atoms": 0.273, "formation_energy_eV_per_atom": -0.566, "structure_is_from": "the Materials Project"}], "energy_above_that_mixture_meV_per_atom": 58}, "structure": {"cell": {"a": 4.102, "b": 7.428, "c": 12.226}, "sites": [["Pd", "4g", 0, 0.2584, 0], ["Pd", "4i", 0, 0, 0.166], ["Pd", "8l", 0, 0.2462, 0.3364], ["In", "4j", 0.5, 0, 0.3335], ["Sn", "2b", 0, 0.5, 0.5]], "relaxed_in": "r²SCAN", "before_relaxation": {"source": "a calculated one from the Alexandria database", "space_group": "Immm", "cell": {"a": 4.136, "b": 7.492, "c": 12.385}, "sites": [["Pd", "4g", 0, 0.2564, 0], ["Pd", "4i", 0, 0, 0.167], ["Pd", "8l", 0, 0.2468, 0.3361], ["In", "4j", 0.5, 0, 0.3345], ["Sn", "2b", 0, 0.5, 0.5]]}}, "notes_on_the_results": {"notes": ["No lower state came from starting with parallel spins."]}, "run_times": {"relaxation_and_ground_state": ["The learned potential PET-MAD, first guess at the structure, which DFT may not use (11 atoms): 17 s on 4 vCPUs (AMD EPYC).", "r²SCAN single point, 5 runs (11 atoms): from 20 s (48 k-points, spin-polarised) to 46 s (480 k-points) on 4 vCPUs (Intel Xeon), summing to 2.5 min.", "r²SCAN relaxation (11 atoms, 225 k-points, 6 steps): 15 s on 16 vCPUs (Intel Xeon).", "r²SCAN single point with band energies (11 atoms, 240 k-points, bands at 192 k-points): 26 s on 16 vCPUs (Intel Xeon).", "r²SCAN single point with density of states (11 atoms, 135 k-points, 1,080-point k-mesh for the density of states): 22 s on 16 vCPUs (Intel Xeon).", "r²SCAN+SOC single point with density of states (11 atoms, 135 k-points, 1,080-point k-mesh for the density of states): 79 s on 16 vCPUs (Intel Xeon).", "Together these used 49 vCPU-minutes."]}}